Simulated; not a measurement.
{"formula": "Na2S·5H2O", "space_group": "Cmcm", "property": "phonon spectrum", "method": {"name": "harmonic phonons by finite displacements in r²SCAN+rVV10", "program": "The DFT code for the forces and phonopy 4.13 for the interpolation, with our own scripts for the force constants and sums", "known_error": "In our tests of r²SCAN on insulators without moments, the highest optical frequency at Γ, without any longitudinal shift, was typically 1.3% from the measured one (91 crystals) and the entropy at 298 K 1.2% (62), with nine in ten within about 6 and 4%, but one soft polar mode was 30% too low."}, "notes": ["The force constants are from frozen waves at 6 distinct wavevectors, on a superlattice that is at least 12 Å across.", "The LO–TO splitting is from Born charges and ε∞ found by perturbation theory with r²SCAN.", "The optical frequencies at Γ are without the shift of the longitudinal modes.", "The sums over the modes are given whether or not the crystal survives to each temperature, and leave out anharmonicity and thermal expansion.", "An instability between the calculated wavevectors could be missed, as could a weak one to a uniform strain.", "The Debye temperature is that of a Debye spectrum with the same mean frequency, and can lie far from the usual one, which rests on the sound waves.", "The dispersion's lines are in the reciprocal axes of the conventional cell, and run from Γ up to the wave that doubles the primitive cell. A point with * is interpolated, which is least sure for the lowest branches, and can make a real mode imaginary. At ζ = 0 the longitudinal modes have their shift for that direction. Only the lowest and the highest modes are listed, and … stands for the rest.", "Wavevectors q are in the reciprocal axes of the conventional cell. After ≡ comes the shortest equivalent one.", "The remaining notes are on the crystal's structure and ground state.", "The gap in r²SCAN+rVV10 is typically 20 to 30% too narrow, by our tests."], "caution": "Some of these results are doubtful; see the notes after them.", "values": {"has_imaginary_modes": false, "highest_frequency_cm-1": 3596, "optical_frequencies_at_gamma_cm-1": [87, 97, 100, 102, 103, 108, 109, 111, 121, 122, 130, 131, 146, 149, 150, 152, 152, 175, 176, 185, 186, 188, 192, 197, 211, 212, 214, 215, 215, 224, 236, 237, 238, 251, 256, 263, 268, 273, 276, 284, 284, 287, 288, 305, 316, 455, 468, 500, 519, 525, 530, 540, 554, 571, 579, 611, 618, 620, 621, 646, 657, 657, 693, 708, 718, 720, 723, 727, 755, 759, 790, 797, 817, 846, 853, 1557, 1577, 1581, 1583, 1585, 1606, 1640, 1655, 1659, 1684, 3295, 3305, 3314, 3315, 3319, 3338, 3341, 3345, 3349, 3354, 3356, 3359, 3373, 3379, 3411, 3459, 3501, 3536, 3536, 3541], "highest_longitudinal_frequency_at_gamma_cm-1": 3583, "frequencies_at_zone_boundary_cm-1": {"q = (1, 0, 0) ≡ (0, 1, 0)": [48, 56, 63, 67, 87, 98, 108, 114, 115, 119, 127, 131, 133, 133, 136, 143, 145, 145, 145, 166, 169, 173, 175, 182, 188, 192, 193, 196, 200, 208, 212, 218, 219, 237, 242, 245, 247, 260, 264, 273, 281, 281, 285, 286, 287, 291, 305, 333, 460, 460, 502, 518, 528, 538, 539, 564, 576, 578, 592, 604, 609, 623, 644, 651, 674, 694, 710, 714, 720, 726, 731, 756, 763, 791, 799, 815, 844, 853, 1560, 1576, 1581, 1582, 1589, 1604, 1638, 1652, 1662, 1689, 3290, 3307, 3311, 3321, 3326, 3327, 3347, 3348, 3357, 3359, 3360, 3366, 3375, 3379, 3418, 3468, 3501, 3536, 3536, 3540], "q = (0, 0, 1/2)": [53, 53, 58, 58, 98, 98, 101, 101, 111, 111, 112, 112, 121, 121, 142, 142, 156, 156, 157, 157, 169, 169, 188, 188, 194, 194, 198, 198, 211, 211, 216, 216, 228, 228, 246, 246, 258, 258, 267, 267, 275, 275, 285, 285, 287, 287, 310, 310, 459, 459, 519, 519, 545, 545, 558, 558, 561, 561, 621, 621, 627, 627, 640, 640, 687, 687, 701, 701, 719, 719, 763, 763, 769, 769, 817, 817, 845, 845, 1571, 1571, 1578, 1578, 1591, 1591, 1648, 1648, 1676, 1676, 3298, 3298, 3318, 3318, 3325, 3325, 3345, 3345, 3350, 3350, 3372, 3372, 3392, 3392, 3462, 3462, 3526, 3526, 3536, 3536], "q = (1, 0, 1/2) ≡ (0, 1, 1/2)": [69, 69, 84, 84, 89, 89, 96, 96, 110, 110, 124, 124, 138, 138, 146, 146, 155, 155, 161, 161, 162, 162, 183, 183, 183, 183, 194, 194, 196, 196, 212, 212, 232, 232, 246, 246, 251, 251, 267, 267, 282, 282, 285, 285, 289, 289, 313, 313, 459, 459, 519, 519, 556, 556, 558, 558, 561, 561, 596, 596, 620, 620, 631, 631, 690, 690, 699, 699, 718, 718, 767, 767, 770, 770, 816, 816, 845, 845, 1574, 1574, 1578, 1578, 1589, 1589, 1645, 1645, 1681, 1681, 3296, 3296, 3321, 3321, 3326, 3326, 3350, 3350, 3355, 3355, 3372, 3372, 3376, 3376, 3449, 3449, 3519, 3519, 3536, 3536], "q = (1/2, 1/2, 1/2)": [70, 70, 84, 84, 88, 88, 100, 100, 108, 108, 120, 120, 142, 142, 148, 148, 162, 162, 166, 166, 174, 174, 181, 181, 188, 188, 204, 204, 214, 214, 220, 220, 227, 227, 238, 238, 240, 240, 263, 263, 268, 268, 284, 284, 293, 293, 305, 305, 471, 471, 480, 480, 558, 558, 570, 570, 593, 593, 610, 610, 627, 627, 656, 656, 688, 688, 695, 695, 735, 735, 738, 738, 760, 760, 820, 820, 825, 825, 1574, 1574, 1580, 1580, 1592, 1592, 1662, 1662, 1663, 1663, 3305, 3305, 3313, 3313, 3333, 3333, 3340, 3340, 3351, 3351, 3368, 3368, 3371, 3371, 3455, 3455, 3475, 3475, 3590, 3590], "q = (1/2, 1/2, 0)": [71, 71, 76, 84, 85, 89, 105, 111, 116, 119, 121, 130, 135, 138, 139, 143, 143, 152, 156, 157, 163, 171, 182, 182, 192, 198, 205, 208, 210, 214, 220, 229, 232, 236, 238, 241, 245, 245, 259, 262, 267, 272, 277, 288, 289, 296, 301, 308, 468, 473, 474, 484, 544, 546, 566, 569, 599, 609, 612, 615, 635, 637, 647, 666, 692, 698, 701, 701, 716, 717, 728, 729, 767, 768, 811, 813, 828, 830, 1569, 1569, 1581, 1583, 1598, 1600, 1650, 1652, 1670, 1671, 3303, 3304, 3319, 3320, 3326, 3332, 3338, 3343, 3358, 3360, 3361, 3363, 3372, 3373, 3452, 3453, 3472, 3480, 3589, 3592]}, "dispersion_cm-1": {"(ζ, 0, 0)": {"ζ = 0": [0, 0, 0, 87, 97, 99, 103, 106, 108, 109, 111, 121, 130, 130, 141, 146, 149, "…", 3459, 3501, 3536, 3541, 3582], "ζ = 1/2*": [61, 71, 76, 84, 91, 91, 106, 112, 119, 120, 121, 126, 132, 138, 139, "…", 3453, 3453, 3472, 3480, 3588, 3595], "ζ = 1": [48, 56, 63, 67, 87, 98, 108, 114, 115, 119, 127, 131, 133, 133, 136, "…", 3468, 3501, 3536, 3536, 3540]}, "(0, ζ, 0)": {"ζ = 0": [0, 0, 0, 87, 97, 99, 102, 103, 108, 109, 111, 121, 122, 130, 131, 146, 149, "…", 3411, 3471, 3501, 3536, 3536, 3543], "ζ = 1/2*": [25, 35, 67, 77, 89, 92, 103, 106, 110, 115, 115, 125, 128, 131, 137, "…", 3470, 3501, 3536, 3536, 3541], "ζ = 1": [48, 56, 63, 67, 87, 98, 108, 114, 115, 119, 127, 131, 133, 133, 136, "…", 3468, 3501, 3536, 3536, 3540]}, "(0, 0, ζ)": {"ζ = 0": [0, 0, 0, 87, 97, 100, 102, 103, 108, 109, 111, 122, 127, 130, 131, 146, 149, "…", 3459, 3475, 3501, 3536, 3536, 3541], "ζ = 1/4*": [26, 31, 56, 78, 81, 97, 99, 101, 111, 114, 116, 123, 125, 129, 131, "…", 3460, 3468, 3511, 3536, 3536, 3537], "ζ = 1/2": [53, 53, 58, 58, 98, 98, 101, 101, 111, 111, 112, 112, 121, 121, 142, 142, 156, 156, 157, 157, 169, 169, 188, 188, 194, 194, 198, 198, 211, 211, "…", 3372, 3372, 3392, 3392, 3462, 3462, 3526, 3526, 3536, 3536]}}, "density_of_states": {"bin_width_cm-1": 200, "percent_of_modes": [25, 20, 9, 15, 4, 0, 0, 5, 4, 0, 0, 0, 0, 0, 0, 0, 13, 6]}, "mean_frequency_cm-1": 1042, "mean_frequency_by_element_cm-1": {"Na": 193, "O": 359, "H": 1640, "S": 175}, "debye_temperature_of_the_mean_frequency_K": 1999, "widest_gap_cm-1": 1601, "branch_groups": [{"branches": 48, "range_cm-1": [0, 333], "kinetic_energy_percent": {"O": 57, "Na": 25, "S": 12}}, {"branches": 30, "range_cm-1": [455, 853], "kinetic_energy_percent": {"H": 96}}, {"branches": 6, "range_cm-1": [1557, 1606], "kinetic_energy_percent": {"H": 94}}, {"branches": 4, "range_cm-1": [1638, 1689], "kinetic_energy_percent": {"H": 94}}, {"branches": 20, "range_cm-1": [3290, 3596], "kinetic_energy_percent": {"H": 94}}], "zero_point_energy_meV_per_atom": 193.7, "vibrational_free_energy_meV_per_atom": {"50 K": 194, "100 K": 192, "200 K": 185, "298 K": 172, "600 K": 106, "1000 K": -22}, "vibrational_entropy_J_per_K_mol_atoms": {"50 K": 1.1, "100 K": 4.1, "200 K": 10.2, "298 K": 15.1, "600 K": 26.0, "1000 K": 35.5}, "isochoric_heat_capacity_J_per_K_mol_atoms": {"50 K": 2.5, "100 K": 6.5, "200 K": 11.0, "298 K": 13.6, "600 K": 17.4, "1000 K": 19.8}, "isochoric_specific_heat_at_298_K_J_per_g_K": 1.46, "mean_on_site_force_constant_N_per_m": {"Na": 62, "O": 526, "H": 251, "S": 73}, "rms_displacement_along_one_axis_at_298_K_Å": {"Na": 0.145, "O": 0.154, "H": 0.198, "S": 0.128}, "rms_displacement_along_one_axis_at_0_K_Å": {"Na": 0.07, "O": 0.079, "H": 0.146, "S": 0.061}, "rms_displacement_by_axis_at_298_K_Å": {"Na": {"a": 0.143, "b": 0.147, "c": 0.145}, "O": {"a": 0.151, "b": 0.166, "c": 0.143}, "H": {"a": 0.203, "b": 0.205, "c": 0.186}, "S": {"a": 0.134, "b": 0.134, "c": 0.116}}}, "structure": {"cell": {"a": 6.375, "b": 12.357, "c": 8.562}, "sites": [["Na", "4a", 0, 0, 0], ["Na", "4c", 0, 0.4546, 0.25], ["O", "4c", 0, 0.0919, 0.25], ["O", "16h", 0.2404, 0.3774, 0.074], ["H", "8g", 0.1237, 0.1386, 0.25], ["H", "16h", 0.1725, 0.3512, 0.5218], ["H", "16h", 0.1863, 0.1848, 0.6206], ["S", "4c", 0, 0.6867, 0.25]], "relaxed_in": "r²SCAN+rVV10", "starting_structure": "a measured one from the Crystallography Open Database"}, "ground_state": {"method": "r²SCAN+rVV10", "program": "dft", "energy_above_hull_meV_per_atom": 0, "magnetic_order": "none"}, "notes_on_the_results": {"notes": ["The zone's boundary is listed only where a wave doubles the cell. The softest mode there has 55% of its kinetic energy on O and 38% on Na, and moves the atoms mostly along a. H moves furthest.", "The displacements are rough, since they rest on long waves that slide layers, chains or molecules past one another."]}, "run_times": {"this_property": ["r²SCAN+rVV10 single point, 137 runs: from 7 s (36 atoms, 48 k-points) to 25 s (72 atoms, 24 k-points) on 16 vCPUs (AMD EPYC), summing to 38 min.", "r²SCAN DFPT permittivity and Born charges with their ground state (36 atoms, 36 k-points, further k-points of its own for the field's response): 20 s on 16 vCPUs (AMD EPYC).", "phonopy, phonon spectrum and thermal properties from given force constants (36 atoms): 13 s on 4 vCPUs (AMD EPYC).", "phonopy, phonon density of states from given force constants (36 atoms): 6 s on 4 vCPUs (AMD EPYC).", "phonopy, phonon dispersion from given force constants (36 atoms): 2 s on 4 vCPUs (AMD EPYC).", "Together these used 10 vCPU-hours."]}}